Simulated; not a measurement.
{"formula": "HfTi2Pd4As4", "space_group": "Pm", "property": "relaxed structure and formation energy", "method": {"name": "r²SCAN", "program": "dft", "known_error": "On compounds other than oxides and halides in our tests, it missed measured formation enthalpies by 0.06 eV per atom and volumes by 1.6% on average. Its competing phases and elements may have used any of our builds. Put on one zero, their energies agreed within 0.13 meV per atom in nine of ten, but about one magnetic run in fifty ended in another state."}, "notes": ["A learned potential took the relaxation's first steps, and DFT finished it. No distortion of lower symmetry was looked for, except any that an order of spins or orbitals brings, so the crystal may be unstable against one.", "The values with spin–orbit coupling rest on a further run, with no atom moved. All the others leave it out.", "The hull is built from a list of measured and predicted phases of these elements, in the same method. Most of those were relaxed by a learned potential and then loosely by DFT, which in a few left the potential's cell as it was.", "In our tests the cohesive energies of 22 transition metals missed by 0.4 eV per atom on average, and a compound carries its elements' errors in proportion.", "The states at the Fermi level are averaged over about 0.1 eV.", "A label such as Ti1 counts that element's sites, in the structure's order.", "Our list of phases has no other structure of this formula, so none was compared."], "structure": {"cell": {"a": 6.463, "b": 3.827, "c": 7.606, "beta": 91.13}, "sites": [["Hf", "1a", 0, 0, 0], ["Ti", "1a", 0.4987, 0, 0.1315], ["Ti", "1b", 0.9141, 0.5, 0.6228], ["Pd", "1a", 0.0887, 0, 0.373], ["Pd", "1a", 0.597, 0, 0.7424], ["Pd", "1b", 0.3064, 0.5, 0.875], ["Pd", "1b", 0.8181, 0.5, 0.2499], ["As", "1a", 0.1905, 0, 0.6836], ["As", "1a", 0.6786, 0, 0.4317], ["As", "1b", 0.2401, 0.5, 0.2001], ["As", "1b", 0.7078, 0.5, 0.934]], "relaxed_in": "r²SCAN", "before_relaxation": {"source": "a calculated one from the Open Quantum Materials Database", "space_group": "Pm", "cell": {"a": 6.458, "b": 3.858, "c": 7.653, "beta": 90.99}, "sites": [["Hf", "1a", 0, 0, 0], ["Ti", "1a", 0.4982, 0, 0.1288], ["Ti", "1b", 0.9156, 0.5, 0.6245], ["Pd", "1a", 0.0906, 0, 0.3726], ["Pd", "1a", 0.5999, 0, 0.7427], ["Pd", "1b", 0.3057, 0.5, 0.8735], ["Pd", "1b", 0.8159, 0.5, 0.2521], ["As", "1a", 0.1924, 0, 0.6826], ["As", "1a", 0.6758, 0, 0.4309], ["As", "1b", 0.2399, 0.5, 0.1996], ["As", "1b", 0.7074, 0.5, 0.9352]]}}, "values": {"formation_energy_eV_per_atom": -0.772, "energy_above_hull_meV_per_atom": 30, "cohesive_energy_eV_per_atom": 4.74, "band_gap_eV": 0.0, "states_at_fermi_level_per_eV_per_atom": 0.14, "unenhanced_sommerfeld_coefficient_mJ_per_K2_per_mol_of_atoms": 0.34, "density_g_per_cm3": 8.83, "volume_Å3_per_atom": 17.1, "magnetic_order": "none", "formation_energy_with_spin_orbit_eV_per_atom": -0.769, "band_gap_with_spin_orbit_eV": 0.0, "states_at_fermi_level_with_spin_orbit_per_eV_per_atom": 0.14, "dimensions_of_bonding": 3, "is_polar": true, "nearest_neighbours_Å": {"Pd–As": 2.43, "Ti–As": 2.54, "Hf–As": 2.72}, "neighbours": {"Hf": "5 As (1 at 2.72, 2 at 2.73 and 2 at 2.88 Å), 6 Pd at 2.88 to 3.23 Å and 4 Ti (1 at 3.36, 1 at 3.41 and 2 at 3.48 Å)", "Ti1": "5 As (1 at 2.54, 2 at 2.60 and 2 at 2.80 Å), 6 Pd at 2.94 to 3.25 Å and 2 Hf at 3.36 and 3.41 Å", "Ti2": "5 As (2 at 2.65, 1 at 2.74 and 2 at 2.83 Å), 6 Pd at 2.89 to 3.15 Å and 2 Hf at 3.48 Å", "Pd1": "4 As (1 at 2.44, 2 at 2.53 and 1 at 2.70 Å), 2 Pd at 2.74 Å, 1 Hf at 2.88 Å and 3 Ti (2 at 2.94 and 1 at 3.25 Å) [PdAs₄ tetrahedron, uneven bonds, angles 95 to 119°]", "Pd2": "4 As (1 at 2.43, 2 at 2.50 and 1 at 2.66 Å), 2 Pd at 2.88 Å, 3 Ti (2 at 2.96 and 1 at 3.04 Å) and 1 Hf at 3.23 Å [PdAs₄ tetrahedron, angles 94 to 120°]", "Pd3": "4 As (2 at 2.51, 1 at 2.52 and 1 at 2.62 Å), 2 Pd at 2.88 Å, 2 Hf at 2.93 Å and 3 Ti (2 at 2.99 and 1 at 3.15 Å) [PdAs₄ tetrahedron, angles 91 to 121°]", "Pd4": "4 As (1 at 2.49, 2 at 2.54 and 1 at 2.76 Å), 2 Pd at 2.74 Å, 3 Ti (1 at 2.89 and 2 at 2.94 Å) and 2 Hf at 2.96 Å [PdAs₄ tetrahedron, uneven bonds, angles 98 to 116°]", "As1": "4 Pd (1 at 2.44, 2 at 2.51 and 1 at 2.66 Å), 2 Ti at 2.65 Å and 1 Hf at 2.72 Å", "As2": "4 Pd (1 at 2.43, 2 at 2.54 and 1 at 2.70 Å) and 3 Ti (1 at 2.54 and 2 at 2.83 Å)", "As3": "4 Pd (1 at 2.52, 2 at 2.53 and 1 at 2.76 Å), 2 Ti at 2.60 Å and 2 Hf at 2.88 Å", "As4": "4 Pd (1 at 2.49, 2 at 2.50 and 1 at 2.62 Å), 2 Hf at 2.73 Å and 3 Ti (1 at 2.74 and 2 at 2.80 Å)"}, "shortest_distances_of_other_pairs_Å": {"Hf–Hf": 3.83, "Ti–Ti": 3.83}, "lowest_mixture_of_other_formulas": [{"formula": "HfPd5As", "space_group": "P4/mmm", "share_of_atoms": 0.387, "formation_energy_eV_per_atom": -0.684, "structure_is_from": "Alexandria"}, {"formula": "TiAs", "space_group": "P6_3/mmc", "share_of_atoms": 0.364, "formation_energy_eV_per_atom": -1.06, "structure_is_from": "the Materials Project"}, {"formula": "Hf3Pd4As4", "space_group": "Pm", "share_of_atoms": 0.13, "formation_energy_eV_per_atom": -0.847, "structure_is_from": "OQMD"}, {"formula": "PdAs2", "space_group": "Pa-3", "share_of_atoms": 0.119, "formation_energy_eV_per_atom": -0.345, "structure_is_from": "the Materials Project"}], "energy_above_that_mixture_meV_per_atom": 30}, "notes_on_the_results": {"notes": ["Through its 5 As, Hf shares edges with 2 Hf, 4 Ti and 6 Pd, and corners with 4 Ti and 8 Pd. Through its 5 As, Ti1 shares edges with 2 Hf, 2 Ti and 6 Pd, and corners with 4 Hf, 4 Ti (Ti–As–Ti 134 to 135°) and 8 Pd. Through its 5 As, Ti2 shares edges with 2 Hf, 2 Ti and 6 Pd, and corners with 4 Ti (Ti–As–Ti 134 to 135°) and 8 Pd. Through its 4 As, each Pd shares edges with 1 to 2 Hf, 3 Ti and 2 Pd, and corners with 0 to 3 Hf, 3 to 5 Ti and 8 Pd (Pd–As–Pd 98 to 129°).", "The formation energy is relative to hcp Hf, ω-Ti (lower in r²SCAN than its usual form), fcc Pd (ferromagnetic in r²SCAN, unlike the real metal; the moments lower that metal by about 10 meV per Pd atom) and black As (not its usual form).", "No lower state came from starting with parallel or opposed spins.", "It has no gap, as the valence and conduction bands overlap, by at least 0.23 eV.", "With spin–orbit coupling it has no gap, as the valence and conduction bands overlap by at least 0.21 eV. Without it there is none, as they overlap by at least 0.23 eV. The two overlaps come from different k-points, so a change in them needn't all be the coupling's."]}, "run_times": {"relaxation_and_ground_state": ["The learned potential PET-MAD, first guess at the structure, which DFT may not use (11 atoms): 11 s on 4 vCPUs (AMD EPYC).", "r²SCAN single point, 4 runs (11 atoms): from 21 s (168 k-points, light settings) to 26 s (192 k-points, light settings) on 4 vCPUs (AMD EPYC), summing to 97 s.", "r²SCAN single point, 8 runs: from 13 s (11 atoms, 168 k-points, spin-polarised, light settings) to 46 s (22 atoms, 96 k-points, spin-polarised, light settings) on 16 vCPUs (AMD EPYC), summing to 3.8 min.", "r²SCAN relaxation (11 atoms, 210 k-points, 5 steps): 22 s on 16 vCPUs (AMD EPYC).", "r²SCAN single point with band energies, 3 runs (11 atoms, 240 k-points): from 19 s (bands at 39 k-points) to 63 s (bands at 1,109 k-points) on 16 vCPUs (AMD EPYC), summing to 1.9 min.", "r²SCAN single point with density of states (11 atoms, 96 k-points, 768-point k-mesh for the density of states): 21 s on 16 vCPUs (AMD EPYC).", "r²SCAN+SOC single point with density of states (11 atoms, 96 k-points, 768-point k-mesh for the density of states): 87 s on 16 vCPUs (AMD EPYC).", "r²SCAN+SOC single point with band energies (11 atoms, 96 k-points, bands at 16 k-points): 27 s on 16 vCPUs (AMD EPYC).", "Together these used 2.3 vCPU-hours."]}}